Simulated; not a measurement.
{"reaction": "[SnF₃(OH)(H₂O)₂] + HF ⇌ [SnF₄(H₂O)₂] + H₂O", "what": "Exchange of hydroxide, oxide or water for HF, to give Sn(IV) with 4 × fluoride, at a net charge of 0", "ligand": {"name": "fluoride", "as_a_neutral_molecule": "HF", "SMILES_without_its_movable_protons,_and_with_its_donors_numbered": "[F-:1]"}, "about": "An equilibrium in water at 25 °C and infinite dilution, of the sort that decides what wet etches, cleans and polishes dissolve and keep in solution. A complex here has one central atom, and is given in its lowest form found, with whatever number of bound waters that has. Ions and ligands are crossed to fill series, so many of these species would really precipitate, polymerise or react further, or form too slowly to be seen, and none of that is considered.", "series": ["Exchange of hydroxide, oxide or water for HF, to give M(IV) with 4 × fluoride, at a net charge of 0", "Exchange of hydroxide, oxide or water for L, with a charge of 0, to give Sn(IV) with 4 × L, at a net charge of 0", "Exchange of hydroxide, oxide or water for HF, to give Sn(IV) with n × fluoride, at a net charge of 0", "Exchange of hydroxide, oxide or water for HF, to give Sn(IV) with 4 × fluoride, at a net charge of q"], "method": {"solvent": "There are two models of the water, both inside a continuum. The fuller one gives each solute 12 explicit outer waters, beyond any that are bound to its centre. The other has no outer waters. The continuum has no hydrogen bonds, and hydrates small or highly charged ions too weakly, so without outer waters a reaction that neutralises charge is often too favourable by many powers of ten.", "structures": "The learned potential OrbMol-v2, with a cheap continuum and corrections from DFT, searched the number of bound waters, the donors, the protons' places, the shape and the conformation. The lowest forms were then relaxed in B3LYP-D4 by PySCF, in C-PCM water with SMD's radii, with def2-SVP on H to F, def2-TZVP on heavier atoms (less the main groups' f functions), and diffuse functions on N, chalcogens and halogens. They were ranked by their free energy in ωB97M-V, the main method, less 8 kJ/mol for each bound water, which is our estimate of its gain from outer waters. The lowest was given outer waters, as were any close second and any likely form with one or two more bound waters, which may last only among outer ones. The lowest of those was then taken, by that method and the potential's vibrations, or by DFT's own where those were in doubt. It's used in every method. The model with no outer waters uses the form from which that cluster was begun, which needn't be its own lowest. Except under its clusters, a species is described below as it is with no outer waters.", "outer_waters": "The learned potential searched about 250 arrangements of the outer waters on that form, and B3LYP-D4 relaxed the whole of the likeliest cluster in which the solute keeps its protons and ligands. Its vibrations are from one-sided differences of DFT's forces, less the potential's estimate of their anharmonic error. A solute X has the chemical potential of X(H₂O)₁₂, less that of (H₂O)₁₂ at a twelfth of the liquid's concentration. One minimum so stands for the liquid's many arrangements. Bound waters may come off as it relaxes, which leaves more than 12 outer ones, and those further ones are subtracted at water's own chemical potential. The solute's conformation isn't searched again among the waters, so it may keep an inner hydrogen bond that they would really open. A free ligand, or an ion with only water's ligands, usually has the mean of two or three independent searches. Any CCSD(T) value with outer waters is ωB97M-V's, plus what CCSD(T) changes in the reaction without them, in which each proton is for this counted as H₃O⁺ less H₂O. There is none if a species has another form among the waters.", "free_energies": "All methods share the terms for nuclear motion: a rigid rotor with B3LYP-D4's unscaled harmonic vibrations, from differences of its forces, with Grimme's free-rotor entropy for modes under about 100 cm⁻¹. Small imaginary wavenumbers, which waters' nearly free turns often give, count as real. The terms include the spin's multiplicity and the symmetry number, which for a complex and its clusters is that of its donors on the nearest ideal polyhedron, halved if it's chiral and its ligand isn't. A linear complex has the whole molecule's, if that is larger. Other forms, conformers and orbital degeneracy aren't counted. Solutes are at 1 mol/L, and water is the pure liquid.", "energies": "Final energies are single points by PySCF, in the def2-TZVPD basis with density fitting, in SMD's continuum of water at 25 °C, with SMD18's radii for Br and I and at least 2 Å for each metal. Elements past Kr have def2's scalar-relativistic core potentials, and there is no other relativity, no spin–orbit coupling and no counterpoise correction. The second continuum is C-PCM, with 1.2 times the van der Waals radii (1.32 Å for H, and at least 2.4 Å for metals) and no surface tensions. The values in a vacuum are on the same structures. There most ions with two or more negative charges don't bind their last electrons, which only the basis holds in. CCSD(T) is a composite estimate of its basis limit in a vacuum, with ωB97M-V's solvation energy added: Hartree–Fock in quadruple zeta, MP2's correlation extrapolated from triple and quadruple zeta (both by PySCF), and Psi4's DLPNO-CCSD(T) less its local MP2 in triple zeta, with its normal cut-offs, but for a tight one on pairs and looser ones on triples. The bases are jun-cc-pV(n+d)Z for H, B to F and Al to Cl, cc-pwCVnZ for the d block, and aug-cc-pwCVnZ less its highest diffuse shell for the heavier p block, with core potentials from Cu on. The d block's outer cores and the heavier p block's d shells are correlated, and other cores are frozen. On 14 small reactions of ours, the local approximation was 0.014 eV (0.6% of their mean size) from canonical CCSD(T) on average, and at most 0.04 eV (3%), and bound every complex a little too weakly.", "water": "With outer waters, a water molecule's chemical potential is the step from (H₂O)₁₂ to (H₂O)₁₃, by the means of about 16 searches of each. Without them, it's that of one molecule in the continuum, at 55.34 mol/L.", "properties": "Charges, spins and Wiberg's bond orders are of ωB97M-V's orbitals in SMD, in intrinsic atomic orbitals that are built on the free atoms' Hartree–Fock orbitals. The frontier levels are that calculation's too, where the lowest empty one is often a diffuse state, and the dipole is about the centre of mass.", "tests": "Of 464 species that were searched again with twice the starts, 13 came out over 14 kJ/mol lower with outer waters, which is 2.5 powers of ten in a constant, and 13 as much higher. The largest fall was 25 kJ/mol. Of 925 searches of outer waters on ions that had several, 1 ended over 25 kJ/mol above their middle one, or the lower of two. Such a stray is left out, but wouldn't be noticed in a complex with a ligand, which nearly always has only one. In 189 reactions with no outer waters, ωB97M-V/def2-QZVPPD was 2.9 kJ/mol from the main method on average (4.2% of their free energies' mean size). In 189 reactions with no outer waters, ωB97M-V by Psi4 was 0.9 kJ/mol from the main method on average (1.3% of their free energies' mean size).", "runs": "The runs below include those on rival forms, whose warnings needn't apply to the forms that are used."}, "results": [{"model": "with 12 outer waters", "equation": "[SnF₃(OH)(H₂O)₂] + HF ⇌ [SnF₄(H₂O)₂] + H₂O", "known_error": "We found too few measured constants of this sort to check it. As a rough guide, this is the check of our binding constants. Against 553 binding constants that were measured, or follow from measured constants, ωB97M-V's values with 12 outer waters were 2.5 powers of ten off on average (50% of their mean size), with a mean error of +1.8.", "scatter": "Independent searches of one solute's outer waters scatter by about 6 kJ/mol, which here is a standard deviation of about 1.5 in the value.", "log₁₀ K of exchange": {"ωB97M-V": 2.8, "PBE0-D3(BJ)": 2.8, "r²SCAN-D4": 2.4, "CCSD(T)": 2.5}, "agreement": "The 4 methods agree in sign, and span 0.4, or 14% of ωB97M-V's value. They share the structures and the model of the water, whose errors aren't in that spread."}, {"model": "with no outer waters", "equation": "[SnF₃(OH)(H₂O)₂] + HF ⇌ [SnF₄(H₂O)₂] + H₂O", "known_error": "We found too few measured constants of this sort to check it. As a rough guide, this is the check of our binding constants. Against 553 binding constants that were measured, or follow from measured constants, ωB97M-V's values with no outer waters were 9.3 powers of ten off on average (185% of their mean size), with a mean error of +9.3.", "log₁₀ K of exchange": {"ωB97M-V": 5.8, "PBE0-D3(BJ)": 5.7, "r²SCAN-D4": 6.3, "LC-ωPBE-D3(BJ)": 6.2, "CCSD(T)": 5.5}, "agreement": "The 5 methods agree in sign, and span 0.8, or 14% of ωB97M-V's value. They share the structures and the model of the water, whose errors aren't in that spread.", "in_another_continuum": {"ωB97M-V in C-PCM": 5.2}}], "free_energy's_parts_kJ_per_mol": {"ωB97M-V energy in a vacuum": -36.0, "ωB97M-V SMD solvation": -10.8, "B3LYP-D4 nuclear motion, with spin and symmetry": 13.6, "total with no outer waters": -33.2, "ωB97M-V change to the model with outer waters": 17.0, "total with 12 outer waters": -16.3}, "species": [{"species": "[SnF₃(OH)(H₂O)₂]", "spin": "singlet", "coordination_number": 6, "shape": "octahedral", "opposite_each_other": ["F and F", "F and H₂O", "H₂O and OH"], "bonds_to_the_centre": [{"donor": "F", "B3LYP-D4_lengths_Å": [1.979, 1.984, 1.985], "ωB97M-V_bond_orders": [0.5, 0.49, 0.48]}, {"donor": "OH", "B3LYP-D4_lengths_Å": [1.992], "ωB97M-V_bond_orders": [0.66]}, {"donor": "H₂O", "B3LYP-D4_lengths_Å": [2.21, 2.216], "ωB97M-V_bond_orders": [0.32, 0.32]}], "ωB97M-V_charges_e": {"Sn": 2.11, "F, on average": -0.67, "OH": -0.54, "H₂O, on average": 0.21}, "most_positive_proton": {"on": "O", "ωB97M-V_charge_e": 0.453, "B3LYP-D4_bond_length_Å": 0.975}, "ωB97M-V_levels_eV": {"highest filled": -11.408, "lowest empty": 0.045}, "ωB97M-V_dipole_D": 15.12, "ωB97M-V_SMD_solvation_energy_kJ_per_mol": -193.8, "CCSD_T1_diagnostic": 0.0143, "B3LYP-D4_zero_point_energy_kJ_per_mol": 178.6, "symmetry_number": 1, "searched": {"relaxations by the learned potential": 352, "constitutions ranked by DFT": 13, "forms that DFT began to relax": 9}, "other_forms": [{"form": "[SnF₃(OH)(H₂O)₃]", "spin": "singlet", "shape": "pentagonal bipyramidal", "donors": {"F": 3, "OH": 1, "H₂O": 3}, "free_energy_above_it_with_no_outer_waters_kJ_per_mol": {"ωB97M-V": 28.1, "PBE0-D3(BJ)": 34.3, "r²SCAN-D4": 24.1, "LC-ωPBE-D3(BJ)": 37.1}}], "its_clusters_with_outer_waters": [{"hydrogen_bonds_given_to_the_outer_waters": 4, "hydrogen_bonds_taken_from_them": 4, "ωB97M-V_charge_on_them_e": 0.21, "B3LYP-D4_bonds_to_the_centre_Å": {"F": [2.006, 2.011, 2.011], "OH": [2.01], "H₂O": [2.111, 2.137]}, "ωB97M-V_chemical_potential_less_that_with_no_outer_waters_kJ_per_mol": -37.8}]}, {"species": "HF", "spin": "singlet", "most_positive_proton": {"on": "F", "ωB97M-V_charge_e": 0.511, "B3LYP-D4_bond_length_Å": 0.936}, "ωB97M-V_most_negative_donor's_charge_e": -0.51, "ωB97M-V_levels_eV": {"highest filled": -14.327, "lowest empty": 2.126}, "ωB97M-V_dipole_D": 2.17, "ωB97M-V_SMD_solvation_energy_kJ_per_mol": -17.9, "CCSD_T1_diagnostic": 0.01, "B3LYP-D4_zero_point_energy_kJ_per_mol": 23.4, "symmetry_number": 1, "searched": {"relaxations by the learned potential": 88, "constitutions ranked by DFT": 1, "forms that DFT began to relax": 1}, "its_clusters_with_outer_waters": [{"hydrogen_bonds_given_to_the_outer_waters": 1, "hydrogen_bonds_taken_from_them": 2, "ωB97M-V_charge_on_them_e": 0.17, "ωB97M-V_chemical_potential_less_that_with_no_outer_waters_kJ_per_mol": -12.1}, {"hydrogen_bonds_given_to_the_outer_waters": 1, "hydrogen_bonds_taken_from_them": 1, "ωB97M-V_charge_on_them_e": 0.16, "ωB97M-V_chemical_potential_less_that_with_no_outer_waters_kJ_per_mol": -9.1}, {"hydrogen_bonds_given_to_the_outer_waters": 1, "hydrogen_bonds_taken_from_them": 2, "ωB97M-V_charge_on_them_e": 0.17, "ωB97M-V_chemical_potential_less_that_with_no_outer_waters_kJ_per_mol": -8.6}]}, {"species": "[SnF₄(H₂O)₂]", "spin": "singlet", "coordination_number": 6, "shape": "octahedral", "opposite_each_other": ["F and F", "F and H₂O", "F and H₂O"], "bonds_to_the_centre": [{"donor": "F", "B3LYP-D4_lengths_Å": [1.97, 1.97, 1.971, 1.971], "ωB97M-V_bond_orders": [0.51, 0.52, 0.52, 0.51]}, {"donor": "H₂O", "B3LYP-D4_lengths_Å": [2.183, 2.185], "ωB97M-V_bond_orders": [0.34, 0.34]}], "ωB97M-V_charges_e": {"Sn": 2.17, "F, on average": -0.65, "H₂O, on average": 0.22}, "most_positive_proton": {"on": "O", "ωB97M-V_charge_e": 0.458, "B3LYP-D4_bond_length_Å": 0.975}, "ωB97M-V_levels_eV": {"highest filled": -12.938, "lowest empty": -0.038}, "ωB97M-V_dipole_D": 15.33, "ωB97M-V_SMD_solvation_energy_kJ_per_mol": -191.8, "CCSD_T1_diagnostic": 0.0143, "B3LYP-D4_zero_point_energy_kJ_per_mol": 150.4, "symmetry_number": 2, "searched": {"relaxations by the learned potential": 352, "constitutions ranked by DFT": 12, "forms that DFT began to relax": 9}, "B3LYP-D4_harmonic_wavenumbers_cm⁻¹": "58 82 113 120 137 153 177 183 189 192 199 348 372 493 503 533 545 559 574 739 763 1584 1598 3697 3702 3769 3770", "B3LYP-D4_atoms_Å": "Sn 0.000 0.000 0.000; F -0.844 1.151 1.358; F 0.665 -0.878 -1.633; F 1.734 -0.064 0.933; F -0.698 -1.669 0.781; O -1.874 0.211 -1.099; O 0.670 1.851 -0.949; H 0.414 1.984 -1.881; H -2.392 1.023 -0.943; H -1.828 0.088 -2.066; H 0.446 2.677 -0.479", "its_clusters_with_outer_waters": [{"hydrogen_bonds_given_to_the_outer_waters": 4, "hydrogen_bonds_taken_from_them": 5, "ωB97M-V_charge_on_them_e": 0.29, "B3LYP-D4_bonds_to_the_centre_Å": {"F": [1.994, 1.995, 1.996, 1.997], "H₂O": [2.108, 2.11]}, "ωB97M-V_chemical_potential_less_that_with_no_outer_waters_kJ_per_mol": -39.8}], "the_first_cluster's_B3LYP-D4_atoms_Å": "Sn 0.000 0.000 0.000; F -0.143 0.257 1.973; F 0.153 -0.205 -1.979; F 1.987 -0.090 0.173; F -0.155 -1.979 0.190; O -2.100 0.160 -0.127; O 0.138 2.087 -0.266; H -0.383 2.422 -1.079; H -2.497 0.843 0.515; H -2.476 0.404 -1.063; H -0.209 2.620 0.531; O -1.217 2.869 -2.330; H -1.651 3.725 -2.190; H -1.950 2.211 -2.420; O -1.553 -1.261 3.770; H -1.669 -2.062 3.204; H -0.998 -0.678 3.213; O -5.697 0.708 -2.324; H -6.068 1.519 -1.944; H -5.945 -0.014 -1.690; O -3.146 1.834 1.570; H -3.922 2.288 1.206; H -3.492 1.218 2.273; O -3.013 0.802 -2.412; H -2.686 0.108 -3.036; H -4.008 0.779 -2.417; O -0.859 3.349 1.764; H -1.054 4.282 1.582; H -1.737 2.898 1.802; O -1.674 -1.134 -3.768; H -0.915 -0.887 -3.198; H -1.384 -0.941 -4.673; O -3.923 -0.100 3.260; H -3.075 -0.520 3.576; H -4.495 -0.001 4.036; O -4.068 -1.664 0.952; H -3.396 -1.148 0.463; H -4.180 -1.153 1.787; O 3.017 2.056 1.607; H 2.266 2.667 1.638; H 2.681 1.294 1.094; O -6.269 -1.369 -0.655; H -7.046 -1.227 -0.093; H -5.512 -1.489 -0.027; O -1.923 -3.273 1.877; H -1.249 -2.909 1.267; H -2.759 -2.870 1.555"}], "run_times": ["a search by a learned potential (OrbMol-v2, with a cheap continuum), with single points by B3LYP-D4 in C-PCM water in PySCF, 4 runs (2 to 15 atoms): 18 to 117 s each on 8 vCPUs (AMD EPYC).", "relaxation of the likeliest forms by B3LYP-D4 in C-PCM water, in PySCF, 3 runs (11 to 15 atoms): 69 to 387 s each on 8 vCPUs (AMD EPYC, Intel Xeon).", "a search by a learned potential (OrbMol-v2, with a cheap continuum), with single points and forces by B3LYP-D4 in C-PCM water in PySCF, 2 runs (14 to 15 atoms): 124 to 146 s each on 8 vCPUs (Intel Xeon).", "relaxation of the likeliest forms by B3LYP-D4 in C-PCM water, in PySCF, 2 runs (2 to 3 atoms): 16 to 17 s each on 4 vCPUs (AMD EPYC).", "vibrations by B3LYP-D4 in C-PCM water, in PySCF, 5 runs (2 to 12 atoms): 5 to 295 s each on 4 vCPUs (AMD EPYC).", "def2-TZVPD single points in PySCF, in four functionals in SMD water, and in ωB97M-V also in C-PCM and a vacuum, 11 runs (2 to 15 atoms): 9 to 312 s each on 4 vCPUs (AMD EPYC, Intel Xeon).", "vibrations by B3LYP-D4 in C-PCM water, in PySCF (15 atoms): 170 s on 16 vCPUs (AMD EPYC).", "a search of outer waters by a learned potential (OrbMol-v2, with a cheap continuum), 5 runs (38 to 48 atoms): 374 to 795 s each on 32 vCPUs (AMD EPYC, Intel Xeon).", "relaxation with outer waters by B3LYP-D4 in C-PCM water, in PySCF, 5 runs (38 to 48 atoms): 313 to 760 s each on 16 vCPUs (AMD EPYC, Intel Xeon).", "vibrations with outer waters by B3LYP-D4 in C-PCM water, in PySCF, 7 runs (38 to 48 atoms): 856 to 1,579 s each on 32 vCPUs (AMD EPYC, Intel Xeon).", "def2-TZVPD single points in PySCF, in three functionals in SMD water, 2 runs (47 to 48 atoms): 785 to 900 s each on 16 vCPUs (AMD EPYC).", "def2-TZVPD single points in PySCF, in three functionals in SMD water, 3 runs (38 atoms): 551 to 857 s each on 8 vCPUs (AMD EPYC, Intel Xeon)."]}